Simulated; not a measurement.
{"formula": "CaCdF4", "space_group": "P4/mmm", "property": "effective masses", "method": {"name": "r²SCAN without spin–orbit coupling or phonons, as the bare bands' conductivity masses, averaged over each edge's carriers at 300 K", "program": "The DFT code and BoltzTraP2 26.3.1", "known_error": "In our tests against HSE06 with spin–orbit coupling, r²SCAN's mean masses were 8% off for the electrons of 12 semiconductors and 13% off for the holes of nine, which were mostly too light."}, "notes": ["A carrier's mass is the harmonic mean over directions.", "The distance to the next band is the least at one k-point, among the states within 0.1 eV of the edge.", "The remaining notes are on the crystal's structure and ground state.", "The gap of a halide in r²SCAN is typically 25 to 35% too narrow, by our tests."], "values": {"electron_mass_mₑ": 0.53, "electron_masses_by_direction_mₑ": {"in the ab plane": 0.51, "along c": 0.56}, "electron_density_of_states_mass_mₑ": 0.52, "effective_density_of_conduction_states_at_300_K_per_cm3": 9.4e+18, "conduction_bottom_at": "Γ", "distance_to_the_next_conduction_band_eV": 3.8, "hole_mass_mₑ": 2.2, "hole_masses_by_direction_mₑ": {"in the ab plane": 1.6, "along c": 8.8}, "hole_density_of_states_mass_mₑ": 2.7, "effective_density_of_valence_states_at_300_K_per_cm3": 1.1e+20, "valence_top_at": "A", "distance_to_the_next_valence_band_eV": 0.33}, "structure": {"cell": {"a": 3.829, "c": 5.415}, "sites": [["Ca", "1a", 0, 0, 0], ["Cd", "1d", 0.5, 0.5, 0.5], ["F", "4i", 0, 0.5, 0.2507]], "relaxed_in": "r²SCAN", "starting_structure": "a calculated one from the Alexandria database"}, "ground_state": {"method": "r²SCAN", "program": "dft", "energy_above_hull_meV_per_atom": 2, "magnetic_order": "none"}, "run_times": {"this_property": ["r²SCAN single point with band energies, 5 runs (6 atoms, 108 k-points): from 7 s (bands at 75 k-points) to 10 s (bands at 320 k-points) on 4 vCPUs, summing to 43 s.", "BoltzTraP2, band interpolation and Boltzmann transport (6 atoms, 6 bands, 449 irreducible k-points): 8 s on 4 vCPUs (AMD EPYC).", "Together these used 3.4 vCPU-minutes."]}}